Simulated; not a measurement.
{"formula": "Hf3ZrS8", "space_group": "R-3m", "property": "point defect", "of": {"defect": "Nb on Hf's site"}, "method": {"name": "HSE06 supercell at one k-point, with the atoms held where r²SCAN+rVV10 left them after a search in PBEsol, and corrected for its size", "program": "VASP 6.6.1, with our DFT code for the band gap and the permittivities, and pydefect 0.10.1 for the correction"}, "notes": ["Charges from +1 to −3 were calculated, in a supercell of 48 atoms whose images lie 10.3 Å apart. There, at one mean-value k-point, away from Γ, VASP relaxed 18 defect structures with PBEsol, and then, with r²SCAN+rVV10, the best at each charge that the defect held. A relaxation stops, often at its first step in the second functional, once it is predicted to gain under 4 meV more in the first or 8 meV in the second, and that gain is counted. One that runs out of steps may have up to 50 meV left. The size correction (after Kumagai and Oba) uses a static permittivity of 5 to 38 by axis.", "Where Nb has a partly filled d or f shell, its levels are less sure, since its structures and spins come from semilocal functionals, and a hybrid too can misplace such a shell.", "Each charge's spin was chosen at a k-point that splits degenerate levels, and in PBEsol unless another came close there, so a higher one may be the true one. Only the nearest neighbours are listed, so longer bonds may be left out.", "The remaining notes are on the crystal's structure and ground state.", "The gap in r²SCAN+rVV10 is typically 20 to 30% too narrow, by our tests."], "values": {"host_band_gap_eV": 1.7, "stable_charges": [1, 0, -1], "transition_levels": [{"charges": "+1/0", "above_valence_band_eV": 1.04, "below_conduction_band_eV": 0.67}, {"charges": "0/-1", "above_valence_band_eV": 1.55, "below_conduction_band_eV": 0.15}]}, "structure": {"cell": {"a": 7.289, "c": 18.011}, "sites": [["Hf", "9d", 0.5, 0, 0.5], ["Zr", "3b", 0, 0, 0.5], ["S", "6c", 0, 0, 0.2463], ["S", "18h", 0.1653, 0.8347, 0.0868]], "relaxed_in": "r²SCAN+rVV10", "starting_structure": "a calculated one from the Alexandria database"}, "ground_state": {"method": "r²SCAN+rVV10", "program": "our DFT code", "energy_above_hull_meV_per_atom": 8, "magnetic_order": "none"}, "notes_on_the_results": {"notes": ["VASP then ran HSE06 on five of the defect's structures and on the perfect cell, with the atoms held. Those are the states that were stable in r²SCAN or might become so, with any other spin that lay lowest in PBEsol but that neither of the two could hold, and the hybrid hasn't tested any other charge. The valence-band top is the perfect cell's highest level, moved by r²SCAN's step from its k-point to the true top, and the gap of 1.7 eV is HSE06's by our DFT code. These values leave out spin–orbit coupling, which hardly changes the ground state's gap.", "As the Fermi level rises through the gap, the defect's charge goes from +1 to 0, then −1. (+1/0) lies 1.04 eV above the valence-band top and 0.67 eV below the conduction-band bottom. (0/−1) lies 1.55 eV above the valence-band top and 0.15 eV below the conduction-band bottom.", "Counting from the valence-band top, the study from r²SCAN+rVV10's energies, in the same gap, has (+1/0) at 1.07 eV; (0/−1) unsettled at 1.57 eV. That study's energy at a charge of 0 isn't plain r²SCAN's, whose self-interaction tends to spread a carrier. The trapped electron's energy is taken from its orbital, as calculated in the same structure without that carrier.", "At a charge of +1, it has 6 S at 2.48 Å, where Hf had 6 S at 2.54 Å. At a charge of 0, with one unpaired electron and 80% of the atoms' spin on one Nb, it has 6 S at 2.49 to 2.53 Å, where Hf had 6 S at 2.54 Å. At a charge of −1, with two unpaired electrons and 81% of the atoms' spin on one Nb, it has 6 S at 2.54 to 2.59 Å, where Hf had 6 S at 2.54 Å.", "With self-interaction taken out, the study in r²SCAN traps an electron 0.63 eV from the conduction-band bottom, at a charge of 0. Methods can differ by half an eV or more on such a carrier, even on one structure."], "on_the_method": {"known_error": "Twenty donors' levels were 0.13 eV from measured ones on average, but the eight deeper than 0.1 eV were 0.3 off and the worst 1.2."}}, "run_times": {"this_property": ["Our DFT code, r²SCAN single point, 2 runs (12 atoms): 9 s (50 k-points) and 12 s (5×5×5 k-mesh) on 4 vCPUs (AMD EPYC).", "Our DFT code, r²SCAN single point with band energies, 2 runs (12 atoms, 50 k-points): 11 s (bands at 11 k-points) and 16 s (bands at 33 k-points) on 4 vCPUs (AMD EPYC).", "Our DFT code, HSE06 single point with band energies (12 atoms, 4×4×4 k-mesh, bands at 1 k-point): 67 s on 16 vCPUs (AMD EPYC).", "Our DFT code, r²SCAN single point with band energies (12 atoms, 4×4×4 k-mesh, bands at 4 k-points): 7 s on 4 vCPUs (AMD EPYC).", "Our DFT code, r²SCAN DFPT Γ-point phonons, permittivity and Born charges with their ground state (12 atoms, 108 k-points, 6×6×6 k-mesh for the density and further k-points of its own for the field's response): 78 s on 16 vCPUs (AMD EPYC).", "pydefect, finite-size charge corrections, 30 runs: 2 to 4 s each on 4 vCPUs (AMD EPYC), summing to 91 s.", "Its runs, timed or not, include those on the perfect crystal, and the semilocal search for the defect's structures."]}}